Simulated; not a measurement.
{"formula": "Zr2MnFe3", "space_group": "P6_3/mmc", "property": "magnetic ground state among collinear orders", "method": {"name": "r²SCAN", "program": "dft", "known_error": "On metals of V to Ni other than oxides and halides in our tests, it told rightly whether a magnet has a net moment or is an antiferromagnet in 82 of 96, made strong magnets' net moments 14% too large on average, and gave moments to 13 of 22 that have no magnetic order. Its competing phases and elements may have used any of our builds. Put on one zero, their energies agreed within 0.13 meV per atom in nine of ten, but about one magnetic run in fifty ended in another state."}, "notes": ["The moments are spins alone, and a site's is that within a sphere whose radius is about 0.4 of its atom's shortest bond.", "The polarisation is averaged over about 0.1 eV.", "Moments that are too large can reverse the polarisation's sign, as they do in iron.", "r²SCAN puts the magnetic metals Cr, Fe and Co too low in energy beside many of their compounds, so one that has been made can seem unstable, most of all where that element is among its competing phases.", "In our tests r²SCAN made most magnetic metals' net moments too large, a few by over half. A weak moment can be several times too large, and even a large one may not be real."], "caution": "Some of these results are doubtful; see the notes after them.", "values": {"magnetic_order": "ferrimagnetic", "kind_of_order_is_decided_in_this_method": true, "net_moment_μB_per_formula_unit": 7.33, "magnetisation_T": 0.93, "site_moments_μB": {"Zr": -0.81, "Mn": 3.05, "Fe": 2.48}, "spin_polarisation_at_fermi_level_percent": 3, "list_of_orders": [{"order": "parallel spins on Mn and Fe with Zr opposed", "energy_meV_per_magnetic_atom": 0}, {"order": "spins opposed in none of the Fe–Fe pairs at 2.49 Å, none at 2.52 Å, half of the Fe–Mn pairs at 2.56 Å and all of the Fe–Fe pairs at 4.46 Å", "energy_meV_per_magnetic_atom": 61}, {"order": "spins opposed in none of the Fe–Fe pairs at 2.49 Å, none at 2.52 Å, half of the Fe–Mn pairs at 2.56 Å and none of the Fe–Fe pairs at 4.46 Å", "energy_meV_per_magnetic_atom": 88}, {"order": "Fe opposed to Mn (spins opposed in none of the Fe–Fe pairs at 2.49 Å, none at 2.52 Å, all of the Fe–Mn pairs at 2.56 Å and none of the Fe–Fe pairs at 4.46 Å)", "energy_meV_per_magnetic_atom": 171}]}, "structure": {"cell": {"a": 5.009, "c": 8.428}, "sites": [["Zr", "4f", "1/3", "2/3", 0.064], ["Mn", "2a", 0, 0, 0], ["Fe", "6h", 0.8326, 0.6652, 0.25]], "relaxed_in": "r²SCAN", "starting_structure": "a calculated one from the Alexandria database"}, "ground_state": {"method": "r²SCAN", "program": "dft", "energy_above_hull_meV_per_atom": 23}, "notes_on_the_results": {"notes": ["By their coarse meshes of k-points, the list's energies can be several meV off.", "Another structure of this formula, one from the Materials Project in space group R-3m, lies 18 meV per atom below the crystal.", "This is the lowest state found from 11 collinear starts. The list's distances and energies, per Mn or Fe atom, are from rougher runs with fewer k-points, on the structure relaxed from parallel spins. With the two compared states relaxed and with the full k-points, the best other state whose large spins aren't parallel lies 57 meV per Mn or Fe atom higher. The list leaves out further states, from +135 up."]}}